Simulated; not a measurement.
{"formula": "AgCuSe", "space_group": "Cm", "property": "orbital make-up of the electronic states", "method": {"name": "r²SCAN, with Löwdin's projections of the states", "program": "our DFT code", "known_error": "In our tests on 61 crystals, our DFT code and VASP agreed within 0.05 eV on a centre and 1 point on a share nine times in ten, but another choice of orbitals often changes a share by 10 to 60% of itself, and typically moves a centre by 0.1 eV, or by 0.3 for an early metal's d and 0.7 for a metal's p."}, "notes": ["Our DFT code projects the states on free atoms' orbitals, made orthogonal by Löwdin's method, and our own script averages over energy, so counts and shares are approximate.", "A shell's centre is the mean energy of the middle 80% of its filled states, over all its element's atoms, and its marks are the means around their 10% and 90% points. Its count includes its share of the bonds, so a formally empty shell has one too.", "Energies are from the valence-band top, and states are counted down to −12 eV, or −17 for Se 4p. A shell may have gaps between its marks, so its centre is a mean and needn't be a level. Weight in a distant band can pull a mark far out, and the centre too.", "The shares of the highest filled and the lowest empty state are means over any states that are degenerate with them. Those within 0.3 eV can differ, since a flatter band nearby can outweigh that state.", "These states are calculated without spin–orbit coupling, which would split Se 4p.", "The remaining notes are on the crystal's structure and ground state.", "r²SCAN puts Cu's and Ag's filled d levels too high, so such a compound's gap is typically 0.6 to 1.1 eV too narrow, and can close."], "caution": "Some of these results are doubtful; see the notes after them.", "values": {"filled_shells": {"Ag 4d": {"electrons_per_atom": 9.8, "centre_eV": -4.34, "lower_mark_eV": -5.5, "upper_mark_eV": -2.8}, "Cu 3d": {"electrons_per_atom": 9.8, "centre_eV": -2.45, "lower_mark_eV": -3.9, "upper_mark_eV": -1.4}, "Se 4p": {"electrons_per_atom": 4.8, "centre_eV": -3.72, "lower_mark_eV": -6.1, "upper_mark_eV": -0.9}}, "shares_within_0.3_eV_of_the_valence_band_top_percent": {"Se 4p": 59, "Cu 3d": 25, "Ag 4d": 12, "the rest": 4}, "shares_within_0.3_eV_of_the_conduction_band_bottom_percent": {"Se 4p": 20, "Cu 3d": 12, "Ag 4d": 5, "the rest": 64}, "shares_of_the_highest_filled_state_percent": {"Se 4p": 62, "Cu 3d": 24, "Ag 4d": 12, "the rest": 2}, "shares_of_the_lowest_empty_state_percent": {"Cu 3d": 18, "Se 4p": 16, "Ag 4d": 5, "the rest": 61}}, "structure": {"cell": {"a": 8.463, "b": 4.22, "c": 6.868, "beta": 95.75}, "sites": [["Ag", "2a", 0, 0, 0], ["Ag", "2a", 0.4371, 0, 0.6713], ["Cu", "2a", 0.2141, 0, 0.3463], ["Cu", "2a", 0.5085, 0, 0.2653], ["Se", "2a", 0.3111, 0, 0.0079], ["Se", "2a", 0.7041, 0, 0.5185]], "relaxed_in": "r²SCAN", "starting_structure": "a calculated one from the Alexandria database"}, "ground_state": {"method": "r²SCAN", "program": "our DFT code", "energy_above_hull_meV_per_atom": 49, "magnetic_order": "none"}, "notes_on_the_results": {"notes": ["The rest of the states lies in shells that aren't named, such as most elements' outer s, or in no orbital, as between the atoms. At the conduction-band bottom it is so large that the named shells are a poor description. Most metals' empty p shells aren't projected on, so their neighbours' counts and shares take in part of that weight.", "The remaining notes are on the crystal's structure and ground state.", "Another structure of this formula, one from Alexandria in space group C2/m, lies 41 meV per atom below the crystal."]}, "run_times": {"this_property": ["Our DFT code, r²SCAN single point with density of states (6 atoms, 320 k-points, 1,800-point k-mesh for the density of states): 68 s on 16 vCPUs (Intel Xeon)."]}}